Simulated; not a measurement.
{"formula": "Cs3InCl4", "space_group": "Cmcm", "property": "orbital make-up of the electronic states", "method": {"name": "r²SCAN+rVV10, with Löwdin's projections of the states", "program": "our DFT code", "known_error": "In our tests on 61 crystals, our DFT code and VASP agreed within 0.05 eV on a centre and 1 point on a share nine times in ten, but another choice of orbitals often changes a share by 10 to 60% of itself, and typically moves a centre by 0.1 eV, or by 0.3 for an early metal's d and 0.7 for a metal's p."}, "notes": ["Our DFT code projects the states on free atoms' orbitals, made orthogonal by Löwdin's method, and our own script averages over energy, so counts and shares are approximate.", "A shell's centre is the mean energy of the middle 80% of its filled states, over all its element's atoms, and its marks are the means around their 10% and 90% points. Its count includes its share of the bonds, so a formally empty shell has one too.", "Energies are from the valence-band top, and states are counted down to −17 eV. A shell may have gaps between its marks, so its centre is a mean and needn't be a level. Weight in a distant band can pull a mark far out, and the centre too.", "The shares of the highest filled and the lowest empty state are means over any states that are degenerate with them. Those within 0.3 eV can differ, since a flatter band nearby can outweigh that state.", "The rest of the states lies in shells that aren't named, such as most elements' outer s, or in no orbital, as between the atoms. Most metals' empty p shells aren't projected on, so their neighbours' counts and shares take in part of that weight.", "The empty d shell of Cs isn't projected on, so the other atoms' shares take in part of that weight.", "These states are calculated without spin–orbit coupling, which would split Cs 5p and In 5p.", "The remaining notes are on the crystal's structure and ground state.", "The gap of a halide in r²SCAN+rVV10 is typically 25 to 35% too narrow, by our tests."], "caution": "The crystal's structure or ground state is in some doubt; see the notes after the results.", "values": {"filled_shells": {"Cs 5p": {"electrons_per_atom": 6.0, "centre_eV": -7.59, "lower_mark_eV": -7.9, "upper_mark_eV": -7.2}, "In 5s": {"electrons_per_atom": 1.8, "centre_eV": -2.33, "lower_mark_eV": -4.5, "upper_mark_eV": -0.2}, "In 5p": {"electrons_per_atom": 1.0, "centre_eV": null, "lower_mark_eV": null, "upper_mark_eV": -0.3}, "Cl 3p": {"electrons_per_atom": 5.7, "centre_eV": -2.14, "lower_mark_eV": -3.2, "upper_mark_eV": -1.6}}, "shares_within_0.3_eV_of_the_valence_band_top_percent": {"In 5s": 44, "Cl 3p": 43, "In 5p": 9, "the rest": 4}, "shares_within_0.3_eV_of_the_conduction_band_bottom_percent": {"In 5p": 66, "Cl 3p": 8, "In 5s": 3, "the rest": 22}, "shares_of_the_highest_filled_state_percent": {"In 5s": 46, "Cl 3p": 44, "In 5p": 8, "the rest": 3}, "shares_of_the_lowest_empty_state_percent": {"In 5p": 66, "Cl 3p": 8, "In 5s": 3, "the rest": 23}}, "structure": {"cell": {"a": 11.36, "b": 8.285, "c": 11.431}, "sites": [["Cs", "4c", 0, 0.0752, 0.25], ["Cs", "8e", 0.2635, 0, 0], ["In", "4c", 0, 0.5941, 0.25], ["Cl", "8f", 0, 0.2346, 0.527], ["Cl", "8g", 0.2276, 0.7592, 0.25]], "relaxed_in": "r²SCAN+rVV10", "starting_structure": "a calculated one from the Alexandria database"}, "ground_state": {"method": "r²SCAN+rVV10", "program": "our DFT code", "energy_above_hull_meV_per_atom": 34, "magnetic_order": "none"}, "notes_on_the_results": {"notes": ["Part of In 5p lies far down, among the s bands, which pull its lower mark down to −14.5 eV, and can pull its centre too, which comes out at −4.42 eV, so neither is given as a value.", "The highest energy at which Cs 5p holds most of the states is −7.18 eV, and the next band begins 2.70 eV above that.", "The remaining notes are on the crystal's structure and ground state.", "The crystal's relaxation moved far from the starting structure."]}, "run_times": {"this_property": ["Our DFT code, r²SCAN+rVV10 single point with density of states (16 atoms, 48 k-points, 405-point k-mesh for the density of states): 49 s on 16 vCPUs (Intel Xeon)."]}}